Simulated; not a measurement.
{"series": "Responses to fields and strains: AlN with 8 Mg on cation sites and 4 Ta on cation sites, in a cell of 48 formula units, as a film", "what_changes": "the strain", "about": "These values are gathered from the members' own records, and the series may have further members that aren't given here. A pair of members is compared in the methods that have both. The methods disagree on it if two put it in opposite orders, each by more than any stated margin, and it's otherwise too close to tell if one is within that margin. Signs are counted likewise. A percentage is null where the mean size is within the margin. Agreement between methods doesn't show that they're right.", "quantities": [{"quantity": "the wurtzite phase's static permittivity along c", "methods_and_checks": ["DFT, for one domain at 0 K, from structures that the learned potential PET-MAD proposed. Each functional has its own relaxations. Against measurements, the static permittivity of stress-free cells in r²SCAN+rVV10 had errors of −35 to +15% (9 values) in AlN and its alloys."], "members": [{"member": "-3%", "r²SCAN+rVV10": 9.57, "r²SCAN": 9.6, "PBEsol": 10.26, "LDA": 10.03}, {"member": "-2%", "r²SCAN+rVV10": 9.78, "r²SCAN": 9.81, "PBEsol": 10.5, "LDA": 10.27}, {"member": "-1%", "r²SCAN+rVV10": 10.04, "r²SCAN": 10.06, "PBEsol": 10.79, "LDA": 10.55}, {"member": "0%", "r²SCAN+rVV10": 10.33, "r²SCAN": 10.34, "PBEsol": 11.14, "LDA": 10.9}, {"member": "1%", "r²SCAN+rVV10": 10.68, "r²SCAN": 10.68, "PBEsol": 11.55, "LDA": 11.32}, {"member": "2%", "r²SCAN+rVV10": 11.1, "r²SCAN": 11.07, "PBEsol": 12.06, "LDA": 11.85}, {"member": "3%", "r²SCAN+rVV10": 11.61, "r²SCAN": 11.54, "PBEsol": 12.73, "LDA": 12.55}], "agreement": {"margin": 0.05, "all methods": {"on_each_member's_sign": {"agree": 7, "disagree": 0}, "on_each_pair's_order": {"agree": 21, "disagree": 0}}, "r²SCAN against r²SCAN+rVV10": {"on_each_member's_sign": {"agree": 7, "disagree": 0}, "on_each_pair's_order": {"agree": 21, "disagree": 0}, "mean_difference": -0.00143, "mean_absolute_difference_as_percent_of_the_mean_size": 0.3, "mean_absolute_difference_in_changes_between_members_as_percent_of_their_mean_size": 4.7}, "PBEsol against r²SCAN+rVV10": {"on_each_member's_sign": {"agree": 7, "disagree": 0}, "on_each_pair's_order": {"agree": 21, "disagree": 0}, "mean_difference": 0.846, "mean_absolute_difference_as_percent_of_the_mean_size": 8.1, "mean_absolute_difference_in_changes_between_members_as_percent_of_their_mean_size": 20.1}, "LDA against r²SCAN+rVV10": {"on_each_member's_sign": {"agree": 7, "disagree": 0}, "on_each_pair's_order": {"agree": 21, "disagree": 0}, "mean_difference": 0.623, "mean_absolute_difference_as_percent_of_the_mean_size": 6.0, "mean_absolute_difference_in_changes_between_members_as_percent_of_their_mean_size": 22.2}}}, {"quantity": "the wurtzite phase's e33, in C/m²", "methods_and_checks": ["DFT, for one domain at 0 K, from structures that the learned potential PET-MAD proposed. Each functional has its own relaxations. Against measurements, the constants e of stress-free cells in r²SCAN+rVV10 had errors of −13 to +24% (14 values) in AlN and its alloys."], "members": [{"member": "-3%", "r²SCAN+rVV10": 1.14, "r²SCAN": 1.09, "PBEsol": 1.19, "LDA": 1.27}, {"member": "-2%", "r²SCAN+rVV10": 1.35, "r²SCAN": 1.29, "PBEsol": 1.41, "LDA": 1.49}, {"member": "-1%", "r²SCAN+rVV10": 1.57, "r²SCAN": 1.51, "PBEsol": 1.64, "LDA": 1.73}, {"member": "0%", "r²SCAN+rVV10": 1.81, "r²SCAN": 1.75, "PBEsol": 1.9, "LDA": 2.0}, {"member": "1%", "r²SCAN+rVV10": 2.08, "r²SCAN": 2.01, "PBEsol": 2.18, "LDA": 2.3}, {"member": "2%", "r²SCAN+rVV10": 2.38, "r²SCAN": 2.29, "PBEsol": 2.51, "LDA": 2.64}, {"member": "3%", "r²SCAN+rVV10": 2.72, "r²SCAN": 2.62, "PBEsol": 2.91, "LDA": 3.06}], "agreement": {"margin": 0.015, "all methods": {"on_each_member's_sign": {"agree": 7, "disagree": 0}, "on_each_pair's_order": {"agree": 21, "disagree": 0}}, "r²SCAN against r²SCAN+rVV10": {"on_each_member's_sign": {"agree": 7, "disagree": 0}, "on_each_pair's_order": {"agree": 21, "disagree": 0}, "mean_difference": -0.07, "mean_absolute_difference_as_percent_of_the_mean_size": 3.8, "mean_absolute_difference_in_changes_between_members_as_percent_of_their_mean_size": 3.0}, "PBEsol against r²SCAN+rVV10": {"on_each_member's_sign": {"agree": 7, "disagree": 0}, "on_each_pair's_order": {"agree": 21, "disagree": 0}, "mean_difference": 0.0986, "mean_absolute_difference_as_percent_of_the_mean_size": 5.3, "mean_absolute_difference_in_changes_between_members_as_percent_of_their_mean_size": 8.1}, "LDA against r²SCAN+rVV10": {"on_each_member's_sign": {"agree": 7, "disagree": 0}, "on_each_pair's_order": {"agree": 21, "disagree": 0}, "mean_difference": 0.206, "mean_absolute_difference_as_percent_of_the_mean_size": 11.0, "mean_absolute_difference_in_changes_between_members_as_percent_of_their_mean_size": 12.7}}}, {"quantity": "the wurtzite phase's d33 with its plane clamped, in pm/V", "methods_and_checks": ["DFT, for one domain at 0 K, from structures that the learned potential PET-MAD proposed. Each functional has its own relaxations. Against measurements, the constants d of stress-free cells in r²SCAN+rVV10 had errors of −22 to +28% (9 values) in AlN and its alloys."], "members": [{"member": "-3%", "r²SCAN+rVV10": 3.1, "r²SCAN": 2.97, "PBEsol": 3.48, "LDA": 3.56}, {"member": "-2%", "r²SCAN+rVV10": 3.96, "r²SCAN": 3.8, "PBEsol": 4.47, "LDA": 4.54}, {"member": "-1%", "r²SCAN+rVV10": 5.02, "r²SCAN": 4.83, "PBEsol": 5.71, "LDA": 5.79}, {"member": "0%", "r²SCAN+rVV10": 6.38, "r²SCAN": 6.13, "PBEsol": 7.31, "LDA": 7.42}, {"member": "1%", "r²SCAN+rVV10": 8.14, "r²SCAN": 7.8, "PBEsol": 9.46, "LDA": 9.62}, {"member": "2%", "r²SCAN+rVV10": 10.55, "r²SCAN": 10.06, "PBEsol": 12.5, "LDA": 12.79}, {"member": "3%", "r²SCAN+rVV10": 14.1, "r²SCAN": 13.31, "PBEsol": 17.3, "LDA": 17.87}], "agreement": {"margin": 0.05, "all methods": {"on_each_member's_sign": {"agree": 7, "disagree": 0}, "on_each_pair's_order": {"agree": 21, "disagree": 0}}, "r²SCAN against r²SCAN+rVV10": {"on_each_member's_sign": {"agree": 7, "disagree": 0}, "on_each_pair's_order": {"agree": 21, "disagree": 0}, "mean_difference": -0.336, "mean_absolute_difference_as_percent_of_the_mean_size": 4.6, "mean_absolute_difference_in_changes_between_members_as_percent_of_their_mean_size": 5.7}, "PBEsol against r²SCAN+rVV10": {"on_each_member's_sign": {"agree": 7, "disagree": 0}, "on_each_pair's_order": {"agree": 21, "disagree": 0}, "mean_difference": 1.28, "mean_absolute_difference_as_percent_of_the_mean_size": 17.5, "mean_absolute_difference_in_changes_between_members_as_percent_of_their_mean_size": 24.3}, "LDA against r²SCAN+rVV10": {"on_each_member's_sign": {"agree": 7, "disagree": 0}, "on_each_pair's_order": {"agree": 21, "disagree": 0}, "mean_difference": 1.48, "mean_absolute_difference_as_percent_of_the_mean_size": 20.2, "mean_absolute_difference_in_changes_between_members_as_percent_of_their_mean_size": 28.3}}}, {"quantity": "the wurtzite phase's thickness coupling kt², in %", "methods_and_checks": ["DFT, for one domain at 0 K, from structures that the learned potential PET-MAD proposed. Each functional has its own relaxations. Against measurements, the coupling of stress-free cells in r²SCAN+rVV10 had errors of −4 to +94% (7 values) in AlN and its alloys."], "members": [{"member": "-3%", "r²SCAN+rVV10": 4.0, "r²SCAN": 3.7, "PBEsol": 4.4, "LDA": 4.8}, {"member": "-2%", "r²SCAN+rVV10": 5.8, "r²SCAN": 5.4, "PBEsol": 6.3, "LDA": 6.9}, {"member": "-1%", "r²SCAN+rVV10": 8.2, "r²SCAN": 7.6, "PBEsol": 8.9, "LDA": 9.7}, {"member": "0%", "r²SCAN+rVV10": 11.2, "r²SCAN": 10.5, "PBEsol": 12.3, "LDA": 13.3}, {"member": "1%", "r²SCAN+rVV10": 15.2, "r²SCAN": 14.2, "PBEsol": 16.8, "LDA": 18.1}, {"member": "2%", "r²SCAN+rVV10": 20.4, "r²SCAN": 19.1, "PBEsol": 22.7, "LDA": 24.4}, {"member": "3%", "r²SCAN+rVV10": 27.2, "r²SCAN": 25.5, "PBEsol": 30.8, "LDA": 33.0}], "agreement": {"margin": 0.15, "all methods": {"on_each_member's_sign": {"agree": 7, "disagree": 0}, "on_each_pair's_order": {"agree": 21, "disagree": 0}}, "r²SCAN against r²SCAN+rVV10": {"on_each_member's_sign": {"agree": 7, "disagree": 0}, "on_each_pair's_order": {"agree": 21, "disagree": 0}, "mean_difference": -0.857, "mean_absolute_difference_as_percent_of_the_mean_size": 6.5, "mean_absolute_difference_in_changes_between_members_as_percent_of_their_mean_size": 6.0}, "PBEsol against r²SCAN+rVV10": {"on_each_member's_sign": {"agree": 7, "disagree": 0}, "on_each_pair's_order": {"agree": 21, "disagree": 0}, "mean_difference": 1.46, "mean_absolute_difference_as_percent_of_the_mean_size": 11.1, "mean_absolute_difference_in_changes_between_members_as_percent_of_their_mean_size": 13.3}, "LDA against r²SCAN+rVV10": {"on_each_member's_sign": {"agree": 7, "disagree": 0}, "on_each_pair's_order": {"agree": 21, "disagree": 0}, "mean_difference": 2.6, "mean_absolute_difference_as_percent_of_the_mean_size": 19.8, "mean_absolute_difference_in_changes_between_members_as_percent_of_their_mean_size": 21.0}}}, {"quantity": "the wurtzite phase's C33, in GPa", "methods_and_checks": ["DFT, for one domain at 0 K, from structures that the learned potential PET-MAD proposed. Each functional has its own relaxations. Against measurements, the stiffness of stress-free cells in r²SCAN+rVV10 had errors of −16 to +14% (19 values) in AlN and its alloys."], "members": [{"member": "-3%", "r²SCAN+rVV10": 369.0, "r²SCAN": 368.0, "PBEsol": 342.0, "LDA": 358.0}, {"member": "-2%", "r²SCAN+rVV10": 341.0, "r²SCAN": 340.0, "PBEsol": 315.0, "LDA": 329.0}, {"member": "-1%", "r²SCAN+rVV10": 313.0, "r²SCAN": 313.0, "PBEsol": 287.0, "LDA": 299.0}, {"member": "0%", "r²SCAN+rVV10": 285.0, "r²SCAN": 285.0, "PBEsol": 260.0, "LDA": 270.0}, {"member": "1%", "r²SCAN+rVV10": 256.0, "r²SCAN": 257.0, "PBEsol": 231.0, "LDA": 239.0}, {"member": "2%", "r²SCAN+rVV10": 226.0, "r²SCAN": 228.0, "PBEsol": 201.0, "LDA": 207.0}, {"member": "3%", "r²SCAN+rVV10": 193.0, "r²SCAN": 197.0, "PBEsol": 168.0, "LDA": 171.0}], "agreement": {"margin": 1.5, "all methods": {"on_each_member's_sign": {"agree": 7, "disagree": 0}, "on_each_pair's_order": {"agree": 21, "disagree": 0}}, "r²SCAN against r²SCAN+rVV10": {"on_each_member's_sign": {"agree": 7, "disagree": 0}, "on_each_pair's_order": {"agree": 21, "disagree": 0}, "mean_difference": 0.714, "mean_absolute_difference_as_percent_of_the_mean_size": 0.5, "mean_absolute_difference_in_changes_between_members_as_percent_of_their_mean_size": 2.7}, "PBEsol against r²SCAN+rVV10": {"on_each_member's_sign": {"agree": 7, "disagree": 0}, "on_each_pair's_order": {"agree": 21, "disagree": 0}, "mean_difference": -25.6, "mean_absolute_difference_as_percent_of_the_mean_size": 9.0, "mean_absolute_difference_in_changes_between_members_as_percent_of_their_mean_size": 1.1}, "LDA against r²SCAN+rVV10": {"on_each_member's_sign": {"agree": 7, "disagree": 0}, "on_each_pair's_order": {"agree": 21, "disagree": 0}, "mean_difference": -15.7, "mean_absolute_difference_as_percent_of_the_mean_size": 5.5, "mean_absolute_difference_in_changes_between_members_as_percent_of_their_mean_size": 6.1}}}]}